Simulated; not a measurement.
{"formula": "InAl2Sb3", "space_group": "Cc", "property": "point defect", "of": {"defect": "interstitial H"}, "method": {"name": "r²SCAN+rVV10 supercell at one k-point, searched from several starting structures in PBEsol, corrected for its size, and set against HSE06's band edges", "program": "VASP 6.6.1, with our DFT code for the band edges and the permittivity, and pydefect 0.10.1 for the correction", "known_error": "Hydrogen's levels were 0.07 eV from measured ones on average in eight semiconductors; formation energies were 0.5 eV off for Schottky and Frenkel pairs, nearly all in halides, and a like calculation of neutral oxygen vacancies was 0.8 eV off."}, "notes": ["Charges from +1 to −1 were calculated, in a supercell of 48 atoms whose images lie 11.7 Å apart. There, at one mean-value k-point, away from Γ, VASP relaxed eleven defect structures with PBEsol, and then, with r²SCAN+rVV10, the best at each charge that the defect held. A relaxation stops, often at its first step in the second functional, once it is predicted to gain under 4 meV more in the first or 8 meV in the second, and that gain is counted. One that runs out of steps may have up to 50 meV left. The size correction (after Kumagai and Oba) uses a static permittivity of 12.8 to 12.9 by axis.", "H₂ is taken as no richer than at 1000 K and 1 bar, and all else is at 0 K.", "Only its likeliest places were calculated, so a lower one may have been missed. Only the nearest neighbours are listed, so longer bonds may be left out.", "The remaining notes are on the crystal's structure and ground state.", "The gap in r²SCAN+rVV10 is typically 20 to 30% too narrow, by our tests.", "With spin–orbit coupling a gap in r²SCAN+rVV10 is usually too narrow, so it needn't be nearer the real one than the gap without."], "values": {"host_band_gap_eV": 1.62, "stable_charges": [1, -1], "transition_levels": [{"charges": "+1/-1", "above_valence_band_eV": 0.54, "below_conduction_band_eV": 1.08}], "formation_energy_with_fermi_level_at_valence_band_top_eV": {"+1": 1.39, "-1": 2.46}, "formation_energy_with_fermi_level_in_mid_gap_eV": 1.65, "growth_for_these_energies": {"favours_the_defect": "most", "chemical_potentials_from_elements_at_0_K_eV": {"H": -0.71}, "in_equilibrium_with": ["H₂ gas at 1000 K and 1 bar"]}}, "structure": {"cell": {"a": 7.675, "b": 13.308, "c": 7.675, "beta": 109.31}, "sites": [["In", "4a", 0, 0.0856, 0], ["Al", "4a", 0.0003, 0.253, 0.5006], ["Al", "4a", 0.0006, 0.4171, 1.0001], ["Sb", "4a", 0.1111, 0.4177, 0.3686], ["Sb", "4a", 0.1311, 0.2583, 0.8701], ["Sb", "4a", 0.1344, 0.0909, 0.3869]], "relaxed_in": "r²SCAN+rVV10", "starting_structure": "a calculated one from the Alexandria database"}, "ground_state": {"method": "r²SCAN+rVV10", "program": "our DFT code", "energy_above_hull_meV_per_atom": 1, "magnetic_order": "none"}, "notes_on_the_results": {"notes": ["Aligned by the mean electrostatic potential, HSE06's valence-band top lies 0.18 eV below r²SCAN+rVV10's, and its conduction-band bottom 0.12 eV above r²SCAN+rVV10's, whose gap is 1.32 eV with the supercell's settings. These values leave out spin–orbit coupling, which narrows the ground state's gap by 0.21 eV. Unless it is said below, a deep level stays put while those edges move, so its depth changes by that edge's shift.", "The level (+1/−1) takes more than one electron at once (negative U), and there the charge 0 lies 0.51 eV higher by a hydrogen-like estimate.", "At a charge of +1, it has 1 Sb at 1.77 Å and 1 In at 2.03 Å. At a charge of −1, it has 2 Al at 1.79 to 1.88 Å, and 2 Al atoms have moved 0.6 to 0.7 Å towards it."]}, "run_times": {"this_property": ["Our DFT code, r²SCAN single point, 2 runs (12 atoms): 11 s (3×3×3 k-mesh) and 29 s (5×5×5 k-mesh) on 4 vCPUs (AMD EPYC).", "Our DFT code, r²SCAN single point with band energies (12 atoms, 3×3×3 k-mesh, bands at 72 k-points): 20 s on 16 vCPUs (AMD EPYC).", "Our DFT code, r²SCAN single point with band energies, 3 runs (12 atoms): from 13 s (3×3×3 k-mesh, bands at 8 k-points) to 20 s (4×4×4 k-mesh, bands at 4 k-points) on 4 vCPUs (AMD EPYC), summing to 53 s.", "Our DFT code, HSE06 single point with band energies (12 atoms, 36 k-points, bands at 2 k-points): 2.5 min on 16 vCPUs (AMD EPYC).", "Our DFT code, r²SCAN DFPT Γ-point phonons, permittivity and Born charges with their ground state (12 atoms, 4×4×4 k-mesh, 6×6×6 k-mesh for the density and further k-points of its own for the field's response): 7.3 min on 16 vCPUs (AMD EPYC).", "pydefect, finite-size charge corrections, 11 runs: 2 to 4 s each on 4 vCPUs (AMD EPYC), summing to 33 s.", "Its runs, timed or not, include those on the perfect crystal, and any on an element, but not those behind its hull of competing phases."]}}